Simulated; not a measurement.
{"formula": "SrZn2Ge2", "space_group": "P4/nmm", "property": "plasma frequency and Fermi velocity", "method": {"name": "r²SCAN", "program": "The DFT code and BoltzTraP2 26.3.1", "known_error": "In our tests on 28 metals, its plasma frequencies missed the measured ones by 13% in the median and were mostly too high, most of all in the magnets Fe and FeSn, at 1.7 and 2.6 times the measured."}, "notes": ["BoltzTraP2 interpolated the bands from 4356 irreducible k-points. The sums over the Fermi surface are at 300 K, without spin–orbit coupling. The plasma frequency is Drude's, unscreened. All electrons are taken to have one mean free path λ, which isn't calculated. Correlations that make electrons heavier are left out."], "values": {"plasma_frequency_eV": 5.19, "rms_fermi_velocity_1e5_m_per_s": 10.3, "resistivity_times_mean_free_path_1e-16_ohm_m2": 20.8, "lowest_plasma_frequency_eV": 1.62, "highest_plasma_frequency_eV": 6.25, "resistivity_times_mean_free_path_along_best_axis_1e-16_ohm_m2": 14.7, "resistivity_times_mean_free_path_along_worst_axis_1e-16_ohm_m2": 119}, "structure": {"origin_choice": 2, "cell": {"a": 4.361, "c": 10.622}, "sites": [["Sr", "2c", 0.25, 0.25, 0.2491], ["Zn", "2a", 0.75, 0.25, 0], ["Zn", "2c", 0.25, 0.25, 0.6328], ["Ge", "2b", 0.75, 0.25, 0.5], ["Ge", "2c", 0.25, 0.25, 0.8664]], "relaxed_in": "r²SCAN", "starting_structure": "a calculated one from the Alexandria database"}, "ground_state": {"method": "r²SCAN", "program": "dft", "energy_above_hull_meV_per_atom": 0, "magnetic_order": "none"}, "notes_on_the_results": {"notes": ["The plasma frequency is 6.25 eV in the ab plane and 1.62 along c, with a root mean square of 5.19. On their own k-mesh, these sums have 0.20 states per eV and atom at the Fermi level.", "The resistivity times λ is 14.7 × 10⁻¹⁶ Ω m² in the ab plane and 119 along c, with a harmonic mean of 20.8."]}, "run_times": {"this_property": ["r²SCAN single point with band energies (10 atoms, 256 k-points, bands at 50 k-points): 27 s on 4 vCPUs (Intel Xeon).", "r²SCAN single point with band energies, 11 runs (10 atoms, 256 k-points): from 9 s (bands at 320 k-points) to 54 s (bands at 2,178 k-points) on 16 vCPUs, summing to 4.4 min.", "BoltzTraP2, band interpolation and Boltzmann transport, 5 runs (10 atoms, 5 bands): from 6 s (50 irreducible k-points) to 25 s (1,650 irreducible k-points) on 4 vCPUs (AMD EPYC), summing to 55 s.", "BoltzTraP2, band interpolation and Boltzmann transport (10 atoms, 5 bands, 4,356 irreducible k-points): 2.4 min on 32 vCPUs (AMD EPYC).", "Together these used 2.5 vCPU-hours."]}}